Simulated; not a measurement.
{"formula": "Y2AlSb", "space_group": "Amm2", "property": "electric field gradients and quadrupole couplings", "method": {"name": "r²SCAN+rVV10", "program": "dft", "known_error": "In our tests on 74 crystals, 83 quadrupole couplings of various elements lay typically 10% from the measured ones, and within 25% four times in five, though small ones can be far off."}, "notes": ["The gradients are for atoms at rest. Vzz is the tensor's principal value of largest size. A coupling is the size of eQVzz/h, for the isotope's tabulated quadrupole moment Q (Stone, IAEA, INDC(NDS)-0833, 2021). A site's number counts its element's sites in the structure's order.", "Spin–orbit coupling is left out, which can move the gradients at and beside Sb. In our tests it moved some heavy elements' by next to nothing, and Bi's in Bi₂Se₃ by over half."], "caution": "Some of these results are doubtful; see the notes after them.", "structure": {"cell": {"a": 4.132, "b": 4.422, "c": 11.187}, "sites": [["Y", "2a", 0, 0, 0], ["Y", "2b", 0.5, 0, 0.2805], ["Al", "2a", 0, 0, 0.7332], ["Sb", "2b", 0.5, 0, 0.5613]], "relaxed_in": "r²SCAN+rVV10", "starting_structure": "a calculated one from the Alexandria database"}, "values": {"sites": {"Y1": {"Vzz_1e21_V_per_m2": -3.3, "asymmetry": 0.08}, "Y2": {"Vzz_1e21_V_per_m2": -4.29, "asymmetry": 0.88}, "Al": {"Vzz_1e21_V_per_m2": -2.38, "asymmetry": 0.44, "isotope": "27Al", "quadrupole_coupling_size_MHz": 8.45, "highest_NQR_line_MHz": 2.45}, "Sb": {"Vzz_1e21_V_per_m2": -7.64, "asymmetry": 0.32, "Vzz_axis": "along b", "isotope": "121Sb", "quadrupole_coupling_size_MHz": 100, "highest_NQR_line_MHz": 29.5}}}, "ground_state": {"method": "r²SCAN+rVV10", "program": "dft", "energy_above_hull_meV_per_atom": 95, "magnetic_order": "none"}, "notes_on_the_results": {"notes": ["By Löwdin's projections, Sb's p orbital along the axis of Vzz holds 1.31 electrons, and the two across it 1.20 each on average. These counts move charge from anions to cations, so they compare only between sites with like neighbours, and to about 0.03 electron. In our tests an imbalance of under 0.2 electron followed the gradient poorly.", "At Y1, Y2 and Al, a coarser mesh of k-points may change the gradient by up to a quarter, or by 0.04 × 10²¹ V/m² where it is small.", "Where the asymmetry is near 1, Vzz's sign and axis say little."]}, "run_times": {"this_property": ["r²SCAN+rVV10 single point with electric field gradients, 2 runs (4 atoms): 10 s (3,960 k-points) and 30 s (10,240 k-points) on 16 vCPUs (AMD EPYC).", "r²SCAN+rVV10 single point (4 atoms, 2,048 k-points): 16 s on 16 vCPUs (Intel Xeon).", "Together these used 15 vCPU-minutes."]}}